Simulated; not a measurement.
{"formula": "SiC", "space_group": "R3m", "property": "surface energy and band edges", "of": {"face": "(1 1 -2 0)", "termination": "SiC, with SiC at 1.54 Å beneath it as cut"}, "method": {"name": "r²SCAN on a slab, with HSE06 for the band edges that are marked so", "program": "dft", "known_error": "In our tests on ten faces, ionisation energies were on average 0.4 eV off in HSE06 and 0.8 in r²SCAN, and up to 1.1 and 1.7 too low (MgO), and seven faces' affinities 0.3 and 0.4 eV off on average, and up to 0.9 and 1.2; the surface energy is untested."}, "notes": ["The band edges are the crystal's own, and leave out the face's states in the gap.", "The cut breaks 14.9 Si–C (1.88 to 1.89 Å) bonds per nm², for the two new faces together.", "The slab is bare and stoichiometric. A learned potential (PET-OMat) chose its cut and starting positions, from which r²SCAN relaxed it, with its middle held. A reconstruction may have been missed.", "The remaining notes are on the crystal's structure and ground state.", "The gap in r²SCAN is typically 20 to 30% too narrow, by our tests."], "structure": {"cell": {"a": 3.079, "c": 60.41}, "sites": [["Si", "3a", 0, 0, 0], ["Si", "3a", 0, 0, 0.0834], ["Si", "3a", 0, 0, 0.2083], ["Si", "3a", 0, 0, 0.2917], ["Si", "3a", 0, 0, 0.4584], ["Si", "3a", 0, 0, 0.5833], ["Si", "3a", 0, 0, 0.7084], ["Si", "3a", 0, 0, 0.8333], ["C", "3a", 0, 0, 0.0312], ["C", "3a", 0, 0, 0.1146], ["C", "3a", 0, 0, 0.2395], ["C", "3a", 0, 0, 0.3229], ["C", "3a", 0, 0, 0.4896], ["C", "3a", 0, 0, 0.6147], ["C", "3a", 0, 0, 0.7397], ["C", "3a", 0, 0, 0.8646]], "relaxed_in": "r²SCAN", "starting_structure": "a measured one from the Crystallography Open Database", "slab": {"atoms": 176, "thickness_A": 16.9, "surface_cell": {"a": 5.33, "b": 20.22, "gamma": 85.0}}}, "values": {"surface_energy_J_per_m2": 3.11, "ionisation_energy_eV": 6.14, "electron_affinity_eV": 4.05, "ionisation_energy_hse06_eV": 6.51, "electron_affinity_hse06_eV": 3.9, "gap_at_face_eV": 0.92, "filled_surface_states_above_valence_top_eV": 0.48, "empty_surface_states_below_conduction_bottom_eV": 0.69, "tensile_surface_stress_averaged_over_directions_N_per_m": -1.1, "outer_atoms_move_out_from_slab_middle_A": {"C": -0.02, "Si": -0.24}}, "measured": ["Measured on SiC (4H, P63mc): electron affinity 3.2 eV.", "Measured on SiC (4H, P63mc): electron affinity 3.8 eV (approximate value).", "Measured on SiC (phase not stated): electron affinity 4 eV.", "Measured on SiC (cubic, F-43m): ionisation energy 7 eV (photoemission threshold).", "Measured on SiC (phase not stated): ionisation energy 6.46 eV (p-type; sum of electron affinity and band gap).", "Measured on SiC (hexagonal, P63mc): mean surface energy 3 J/m²."], "ground_state": {"method": "r²SCAN", "program": "dft", "energy_above_hull_meV_per_atom": 0, "magnetic_order": "none"}, "run_times": {"this_property": ["The learned potential PET-OMat, first guess at the structure, which DFT may not use (16 atoms): 11 s on 4 vCPUs (AMD EPYC).", "The learned potential PET-OMat, screening and relaxations of candidate slabs, 4 runs (at most 128 atoms): from 49 s (1 face) to 15 min (14 faces) on 16 vCPUs (AMD EPYC), summing to 25 min.", "r²SCAN relaxation in a fixed cell (112 atoms, 4 k-points, cell with vacuum, 5 steps): 4 s on one H100 GPU.", "r²SCAN single point (112 atoms, 12 k-points, cell with vacuum): 4 s on one H100 GPU.", "r²SCAN single point, 3 runs (16 atoms): from 51 s (264 k-points) to 2.2 min (1,350 k-points) on 4 vCPUs (Intel Xeon), summing to 4.3 min.", "r²SCAN single point (32 atoms, 675 k-points): 98 s on 16 vCPUs (AMD EPYC).", "r²SCAN relaxation in a fixed cell, 4 runs (cell with vacuum): from 90 s (128 atoms, 3 k-points, 13 steps) to 6.0 min (192 atoms, 12 k-points, 11 steps) on 16 vCPUs (AMD EPYC), summing to 12 min.", "r²SCAN single point, 11 runs (cell with vacuum): from 18 s (112 atoms, 4 k-points) to 5.1 min (192 atoms, 27 k-points) on 16 vCPUs (AMD EPYC), summing to 20 min.", "r²SCAN single point, 5 runs: from 12 s (16 atoms, 98 k-points) to 22 s (32 atoms, 40 k-points) on 4 vCPUs (AMD EPYC), summing to 88 s.", "r²SCAN single point with band energies (176 atoms, 12 k-points, bands at 14 k-points, cell with vacuum): 3.1 min on 16 vCPUs (AMD EPYC).", "r²SCAN single point with band energies, 2 runs (16 atoms, bands at 1 k-point): 5 s (49 k-points) and 6 s (64 k-points) on 4 vCPUs (AMD EPYC).", "HSE06 single point with band energies (16 atoms, 64 k-points, bands at 1 k-point): 15 s on 16 vCPUs (AMD EPYC).", "HSE06 single point, 2 runs (4 k-points, cell with vacuum): 2.8 min (112 atoms) and 5.0 min (128 atoms) on 16 vCPUs (AMD EPYC).", "Together these used 19 vCPU-hours and 8 s of an H100.", "These runs were for 5 cuts of its faces together."]}}